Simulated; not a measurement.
{"formula": "Ba3Hf2O7", "space_group": "I4/mmm", "property": "point defect", "of": {"defect": "N on O's site", "site": ["O", "8g", 0, 0.5, 0.0958]}, "method": {"name": "HSE06 supercell at one k-point, with the atoms held where r²SCAN left them after a search in PBEsol, and corrected for its size", "program": "VASP 6.6.1, with our DFT code for the band gap and the permittivities, and pydefect 0.10.1 for the correction"}, "notes": ["Each charge's spin was chosen at a k-point that splits degenerate levels, and in PBEsol unless another came close there, so a higher one may be the true one. Only the nearest neighbours are listed, so longer bonds may be left out.", "The remaining notes are on the crystal's structure and ground state.", "The gap in r²SCAN is typically 20 to 30% too narrow, by our tests."], "caution": "Some of these results are doubtful; see the notes after them.", "structure": {"cell": {"a": 4.174, "c": 21.815}, "sites": [["Ba", "2a", 0, 0, 0], ["Ba", "4e", 0, 0, 0.1861], ["Hf", "4e", 0, 0, 0.4032], ["O", "2b", 0, 0, 0.5], ["O", "4e", 0, 0, 0.3078], ["O", "8g", 0, 0.5, 0.0958]], "relaxed_in": "r²SCAN", "starting_structure": "a calculated one from the Materials Project"}, "values": {"host_band_gap_eV": 5.19, "stable_charges": [3, 2, 0, -1], "transition_levels": [{"charges": "+3/+2", "above_valence_band_eV": 0.91, "below_conduction_band_eV": 4.27}, {"charges": "+2/0", "above_valence_band_eV": 1.53, "below_conduction_band_eV": 3.65}, {"charges": "0/-1", "above_valence_band_eV": 2.02, "below_conduction_band_eV": 3.17}]}, "ground_state": {"method": "r²SCAN", "program": "our DFT code", "energy_above_hull_meV_per_atom": 0, "magnetic_order": "none"}, "notes_on_the_results": {"notes": ["Charges from +3 to −1 were calculated, in a supercell of 108 atoms whose images lie 12.5 Å apart. There, at one mean-value k-point, away from Γ, VASP relaxed 19 defect structures with PBEsol, and then, with r²SCAN, the best at each charge that the defect held. A relaxation stops, often at its first step in the second functional, once it is predicted to gain under 4 meV more in the first or 8 meV in the second, and that gain is counted. One that runs out of steps may have up to 50 meV left. The size correction (after Kumagai and Oba) uses a static permittivity of 22 to 34 by axis. Of three sites it is on the one that is lowest at a charge of −1, by 0.16 and 0.24 eV in PBEsol. Its other charges were started only there, and on another site its levels may differ.", "VASP then ran HSE06 on five of the defect's structures and on the perfect cell, with the atoms held. Those are the states that were stable in r²SCAN or might become so, and the hybrid hasn't tested any other charge. The valence-band top is the perfect cell's highest level, moved by r²SCAN's step from its k-point to the true top, and the gap of 5.2 eV is HSE06's by our DFT code. These values leave out spin–orbit coupling, which narrows the ground state's gap by 0.04 eV.", "As the Fermi level rises through the gap, the defect's charge goes from +3 to +2, then 0, then −1. (+3/+2) lies 0.91 eV above the valence-band top and 4.27 eV below the conduction-band bottom. (+2/0) lies 1.53 eV above the valence-band top and 3.65 eV below the conduction-band bottom. It takes more than one electron at once (negative U), and there the charge +1 lies 0.27 eV higher. (0/−1) lies 2.02 eV above the valence-band top and 3.17 eV below the conduction-band bottom.", "Counting from the valence-band top, the study from r²SCAN's energies, in the same gap, has (+3/+2) at 1.02 eV; (+2/0) at 1.37 eV; (0/−1) at 2.06 eV.", "At a charge of −1, it has 2 Hf at 2.04 Å and 2 Ba at 2.84 Å, where O had 2 Hf at 2.09 Å and 2 Ba at 2.87 Å. At a charge of 0, with one unpaired electron and 70% of the atoms' spin on one N, it has 2 Hf at 2.14 Å and 4 Ba at 2.89 to 2.96 Å, where O had 2 Hf at 2.09 Å and 4 Ba at 2.87 to 2.95 Å. At a charge of +2, with one unpaired electron and 85% of the atoms' spin on one N and one O, it has 1 O at 1.38 Å, 2 Hf at 2.20 to 2.28 Å and 2 Ba at 3.04 Å, where O had 2 Hf at 2.09 Å and 2 Ba at 2.87 Å, and one O atom has moved 1.4 Å towards the defect's site. At a charge of +3, with two unpaired electrons and 84% of the atoms' spin on one N and one O, it has 1 O at 1.29 Å, where O had 2 Hf at 2.09 Å and 2 Ba at 2.87 Å (of which 2 Ba are now 3.26 Å away and 2 Hf are now 2.34 to 2.36 Å away), and lies 0.5 Å off the site, and one O atom has moved 1.3 Å towards the defect's site.", "At a charge of +3, HSE06 leaves a force of 1.4 eV/Å, net of any in the perfect cell, on an atom, so that state might gain up to some tenths of an eV by relaxing.", "HSE06 often makes so wide a gap too narrow, by a few tenths of an eV or, in the widest, by over 2 eV, so levels may lie further from one edge or both than is given, and one just inside the true gap may be missed."], "on_the_method": {"known_error": "Only two deep acceptors' levels were checked, which were 0.06 and 0.13 eV deeper than measured."}}, "run_times": {"this_property": ["Our DFT code, r²SCAN single point (12 atoms, 64 k-points): 14 s on 4 vCPUs (AMD EPYC 7R43).", "Our DFT code, HSE06 single point with band energies (12 atoms, 25 k-points, bands at 5 k-points): 24 s on 16 vCPUs (AMD EPYC).", "Our DFT code, r²SCAN single point with band energies (12 atoms, 147 k-points, bands at 4 k-points): 14 s on 4 vCPUs (Intel Xeon Platinum 8488C).", "Our DFT code, r²SCAN DFPT Γ-point phonons, permittivity and Born charges with their ground state (12 atoms, 64 k-points, further k-points of its own for the field's response): 27 s on 16 vCPUs (Intel Xeon).", "pydefect, finite-size charge corrections, 25 runs: 2 to 5 s each on 4 vCPUs, summing to 64 s.", "Its runs, timed or not, include those on the perfect crystal, and the semilocal search for the defect's structures."]}}